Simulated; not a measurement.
{"film": "amorphous InGaZnO₄ (cooled at 270 K/ps)", "defect": "one added H", "series": "Added H atoms in amorphous InGaZnO₄ (cooled at 270 K/ps), from site to site", "method": "Plane-wave PAW DFT in our DFT code, at the one k-point (¼, ¼, ¼) and at the film's own fixed lattice. r²SCAN found the structures, with the middle of a smooth cutoff at 330 eV in the searches and then at 540 eV. HSE06, DD-PBE0 and HISS are single points at those structures, at 510 eV. DD-PBE0 has 1/ε∞ = 0.279 of exact exchange, by the film's calculated ε∞, and HISS is a double range-separated hybrid. An even number of electrons was relaxed without spin, and then tested for a lower magnetic state in r²SCAN, but in the hybrids only at saddles with a narrow gap. \"HSE06, relaxed\" is no single point, but has each structure converged again in HSE06. At each charge DFT relaxed starting structures about the site, and for a full shell that stayed there a learned potential proposed more. The lowest form at the site was taken, which needn't be the lowest in the cell. Where hops were searched, it then settled, step by step, into any lower minimum that it reaches with its electrons kept, either over less than 0.2 eV or, if that minimum is no hop away, by a way no higher than its lowest hop. Values are for the settled form unless they say otherwise. H was searched throughout one sphere, of radius 3.5 Å about an O, so its forms lie at different places. At +1 it's a hydroxyl. At −1 it was searched as H⁻ on metal, and separately as a hydroxyl beside two electrons that metals trap within 4.2 Å of the H, and a level takes the lower of those in each method unless it says otherwise. That second search mostly began by drawing two metals together as the O between them made way. It had no learned potential, hops or settling, so how fast its form arises is unknown, and charge 0 wasn't started from it. A formation energy has the Fermi level at the conduction edge, counts O from ½O₂ and H from ½H₂ at rest, and has Kumagai and Oba's correction for a charge's images. A level (q/q′) is the Fermi level at which those charges tie. Levels are counted from the same method's conduction edge in the perfect cell, with its atoms at rest, so a negative one is in the gap and a positive one in the band. That edge is at Γ, from a 2×2×2 mesh. Electrons that spread over more than a quarter of the atoms are the band's, and give no value. Atoms' shares and charges, lengths and harmonic wavenumbers are r²SCAN's. A free energy adds the ideal gas and three modes for each atom that comes or goes, and no other change in the film's vibrations or edges. To see whether the glass itself had relaxed, each full shell's form was undone, with any missing O put back in the best of up to 25 holes. A form one hop away wasn't, and may include such a gain. It's the end of one of the lowest few hops, and others may end lower. In, Ga and Zn count as bonded to O within 2.65, 2.35 and 2.5 Å, and to H within 2.45, 2.2 and 2.25. A bond to O is broken or made if it passes that by 0.15 Å on both sides. Coordinates are in Å from the O, the vacant site, the H or the middle of two H.", "film's_making": "The film is modelled by 8 cubic, periodic and stoichiometric cells of 168 atoms, with no surface and no hydrogen of their own. A learned potential cooled each from a melt, at 270 K/ps from 1,900 to 700 K, at no pressure. r²SCAN relaxed the cells to zero pressure, though a cube keeps a shear stress of about 1 GPa, and aged them: it put a vacancy (neutral, and +2) or a proton at each O, or a hydride beside each metal atom, relaxed, undid that and relaxed again, and kept any form that was over 0.04 eV lower with no O–O or metal–metal bond. A wider search can still find lower ones. A sputtered or ALD film isn't made so, and its structure may differ.", "known_errors": "At 34 sites r²SCAN's search was repeated with twice the effort and another seed. Of their 60 forms, 49 kept their energy within 0.05 eV. Seven came out lower, by up to 0.4 eV (about 30% of r²SCAN's gap), and four higher, by up to 0.75. Forms in five compositions were relaxed again in cells eight times as large, in r²SCAN at the lower cutoff and with no new search. Some bare vacancies then gave their electrons to the band, and fell by 0.4 to 1.5 eV (30% of r²SCAN's gap or more), so the small cell can hold forms that a film wouldn't. They were all three neutral ones whose filled level lay within 0.3 eV of the conduction edge, three of 13 from there to 0.7, and seven of nine at +1 within 0.6, but none of 13 deeper forms. With electrons kept at the defect, 39 levels moved by 0.05 eV (root mean square; 4% of that gap), and 81 formation energies by 0.06, but 20 others, in which more than five atoms move over 0.5 Å, by 0.18 (15%). At the same structures, 16 r²SCAN levels differed in VASP by 0.04 eV, and 40 formation energies by 0.07 (root mean squares; 3 and 5% of the gap). From each method's conduction edge, 29 levels lay on average 0.57 eV higher in r²SCAN than in the RPA with G₀W₀'s edge, and 0.40 higher in HSE06 (19 and 14% of G₀W₀'s gap). DD-PBE0's and HISS's differed from the RPA's by 2 and 5% of it (root mean squares), though their gaps are 17% wider. Those tests were made before the hydroxyl was searched at −1. With about twice the starts its energy stayed within 0.05 eV at 17 of 24 sites, fell at six, by up to 0.3 eV (about 25% of r²SCAN's gap), and rose at one, by 0.4. A site then also starts from the whole cell's other minima, which lowered about one in eight, by a median of 0.3 eV and up to 1.2. Others may be missed by as much. In cells eight times as large, 20 forms with two electrons trapped beside one H were relaxed again too. Five of the nine whose filled level lay over r²SCAN's conduction edge or within 0.3 eV of it gave them to the band, but none of 11 deeper ones. With their electrons kept, their levels moved by 0.05 eV (root mean square; 3% of r²SCAN's gap). With the hydroxyl, 13 r²SCAN levels differed in VASP by 0.02 eV (2% of the gap), and 11 lay on average 0.57 eV over the RPA's, HSE06's 0.36 over, DD-PBE0's 0.04 under and HISS's 0.06 over (19, 12, 1 and 2% of G₀W₀'s gap). The correction for images puts its whole charge at the H, which by a model of two point charges lowers its level by about 0.02 eV.", "lab_check": "We found no measured thermodynamic level or formation energy of this defect in an amorphous film, so those and their trends with composition are unchecked. r²SCAN and HSE06 make H a shallow donor in crystalline ZnO, In₂O₃ and β-Ga₂O₃, as H or muonium is observed to be, while DD-PBE0 and HISS put its (+1/−1) level 0.3 eV under β-Ga₂O₃'s conduction edge. In dense amorphous InGaZnO₄ each method makes the lowest H⁺ stabler than the lowest H⁻ up to the conduction edge, in all eight cells, and in HSE06 no neutral atom was stable at any of 58 sites, as measured carriers and muons imply. A hydroxyl beside two trapped electrons, which was searched after that check, is stabler than the cell's lowest H⁺ at the edge in one of them in DD-PBE0 and HISS, and in none in r²SCAN or HSE06. With no bar set, H⁻'s filled level there (at the 50 or so sites where it stood out from the valence band) was on average 27% shallower in HSE06 than a measured state that grows with H but may be OH's, and 3 to 6% deeper in HISS and DD-PBE0. Five of hydrogen's harmonic wavenumbers in crystalline ZnO and In₂O₃ were 5.3% from measured ones in r²SCAN (root mean square, with the stretches' anharmonicity taken out), which just misses our bar of 5%. HSE06's gap of amorphous InGaZnO₄ is 21% under measured ones, and DD-PBE0's and HISS's are 8 to 9% over.", "cell": {"atoms": "In24 Ga24 Zn24 O96", "side_Å": 12.96, "film's_density_g/cm³": 5.75}, "site": "cell 8, site 156, an O that was chosen at random, apart from its cell's others", "cell's_gap_eV": {"r²SCAN": 1.33, "HSE06": 2.42, "DD-PBE0": 3.39, "HISS": 3.34, "HSE06, relaxed": 2.45}, "calculated_static_permittivity_in_the_correction": 12.3, "charges": [{"charge": "+1", "starting_structures": "58, of which 9 went to another place or bonding", "hydrogen_is": "a hydroxyl", "hydrogen": [{"nearest_O_Å": 0.968, "next_O_Å": 2.73, "between_those_O_Å": 2.84, "nearest_O's_metals": "Ga at 1.93 Å (4 O), Zn at 2.00 Å (4 O), Ga at 2.29 Å (5 O)", "Bader_charge_e": 0.6}], "from_the_chosen_site_Å": 3.47, "film's_change": {"furthest_move": "O by 0.30 Å"}, "atoms_within_3.5_Å_xyz": "H 0.00 0.00 0.00; O 0.18 -0.44 -0.84; Ga 1.21 0.71 -2.01; Zn -1.55 -0.95 -1.70; Ga 2.13 -1.60 -0.50; O 1.47 -1.97 1.18; O -1.75 -0.99 2.01; O 2.70 0.13 -1.09; O -2.76 0.97 0.05; O 1.30 2.58 1.10; O 0.52 2.37 -2.07; Ga -3.22 -0.66 0.88; O -2.81 -1.85 -0.55; In -0.79 0.29 3.33; O -1.52 0.32 -3.12", "H's_wavenumbers_cm⁻¹": [3728, 860, 643], "formation_energy_eV": {"r²SCAN": -0.79, "HSE06": -0.63, "DD-PBE0": -0.23, "HISS": -0.35, "HSE06, relaxed": -0.58}, "of_which_the_images'_correction_in_r²SCAN_eV": 0.13}, {"charge": "0", "searched_without": "any start from the hydroxyl beside trapped electrons, which with one electron may be a form too, and the lowest", "starting_structures": "2, of which 1 trapped their charge elsewhere in the film and 1 gave electrons to the conduction band", "no_form": "r²SCAN found none here, and the hybrids weren't tried."}, {"charge": "−1", "searched_as": "H⁻ on metal", "starting_structures": "45, of which 15 went to another place or bonding and 9 gave electrons to the conduction band", "hydrogen_is": "H on metal", "hydrogen": [{"nearest_O_Å": 2.381, "its_metals": "Ga at 1.58 Å (4 O), Ga at 2.15 Å (4 O), In at 2.24 Å (5 O)", "Bader_charge_e": -0.48}], "from_the_chosen_site_Å": 3.42, "film's_change": {"furthest_move": "O by 1.01 Å", "move_over_0.5_Å": "1 O", "bonds_made": "2 Zn–O"}, "atoms_within_3.5_Å_xyz": "H 0.00 0.00 0.00; Ga 0.68 -1.24 -0.70; Ga 0.81 1.64 -1.14; In -2.05 0.50 0.74; O -0.62 0.38 2.27; O -0.72 2.27 -0.21; O 0.68 0.19 -2.32; O 0.28 -2.34 0.87; O 2.38 1.28 -0.26; O -2.44 0.11 -1.25; Ga -0.04 -1.35 2.43; O 2.48 -1.33 -0.80; O -0.46 -2.31 -1.76; Zn -1.20 -0.37 -2.70; O -2.54 -1.57 1.20", "H's_wavenumbers_cm⁻¹": [1884, 1015, 653], "highest_filled_Kohn–Sham_level_with_over_8%_on_H,_where_near_or_over_the_valence_edge_eV": {"HSE06": -2.23, "DD-PBE0": -3.19, "HISS": -3.09, "HSE06, relaxed": -2.25}, "formation_energy_eV": {"r²SCAN": 1.27, "HSE06": 1.19, "DD-PBE0": 0.8, "HISS": 1.02, "HSE06, relaxed": 1.15}, "of_which_the_images'_correction_in_r²SCAN_eV": 0.11, "to_add_for_a_free_energy_eV": {"for its H, against 0.05 bar of H₂": {"100 °C": 0.34, "250 °C": 0.46}}}, {"charge": "−1", "searched_as": "a hydroxyl beside two trapped electrons", "starting_structures": "94, of which 40 gave electrons to the conduction band, 24 went to another place or bonding and 5 trapped their charge elsewhere in the film", "hydrogen_is": "a hydroxyl", "hydrogen": [{"nearest_O_Å": 0.975, "next_O_Å": 2.08, "between_those_O_Å": 2.98, "nearest_O's_metals": "Zn at 2.00 Å (5 O), Ga at 2.05 Å (6 O), In at 2.25 Å (6 O)", "Bader_charge_e": 0.62}], "trapped_electrons": {"of_the_highest_filled_level": "In with 3 O has 25% (and gains 0.95 e), Zn with 3 O has 12% (and gains 0.23 e)", "closest_of_those_metals": "In–Zn at 2.69 Å, against 3.74 in the perfect film"}, "from_the_chosen_site_Å": 3.11, "film's_change": {"furthest_move": "In by 2.48 Å", "move_over_0.5_Å": "2 In, 10 O, 2 Ga and 8 Zn", "bonds_broken": "4 In–O, 3 Ga–O and 6 Zn–O", "bonds_made": "4 In–O, 2 Ga–O and 7 Zn–O"}, "atoms_within_3.5_Å_xyz": "H 0.00 0.00 0.00; O -0.24 -0.85 -0.41; O 1.28 1.61 0.30; Zn 0.84 -1.21 -2.06; Ga -1.93 -1.50 -1.35; In -0.03 -2.77 0.76; Zn -0.10 2.96 -0.16; O -2.31 0.22 -1.91; O 1.83 -1.98 1.38; O 0.40 1.26 -2.75; Ga 2.87 1.04 -0.40; O 2.69 -0.53 -1.46; O -1.20 -1.78 2.36; Ga -1.39 1.61 -2.62; Ga 2.78 -1.97 -0.18; Zn 1.58 2.22 2.18", "H's_wavenumbers_cm⁻¹": [3553, 804, 788], "trapped_electrons'_Kohn–Sham_level_eV": {"r²SCAN": -0.52, "HSE06": -1.18, "DD-PBE0": -2.06, "HISS": -1.72, "HSE06, relaxed": -1.21}, "formation_energy_eV": {"r²SCAN": 0.44, "HSE06": 0.19, "DD-PBE0": -0.23, "HISS": -0.14, "HSE06, relaxed": 0.16}, "of_which_the_images'_correction_in_r²SCAN_eV": 0.1, "relaxed_at_+1,_in_r²SCAN_at_the_lower_cutoff": {"over_the_form_given_at_+1_eV": 0.61, "film's_furthest_atom_from_its_first_place_Å": 2.37}}], "level_(+1/−1)_from_the_conduction_edge_eV": {"r²SCAN": 0.62, "HSE06": 0.41, "DD-PBE0": 0.0, "HISS": 0.11, "HSE06, relaxed": 0.37}, "that_level_with_each_form_at_−1_eV": {"searched as H⁻ on metal": {"r²SCAN": 1.03, "HSE06": 0.91, "DD-PBE0": 0.52, "HISS": 0.69, "HSE06, relaxed": 0.87}, "searched as a hydroxyl beside two trapped electrons": {"r²SCAN": 0.62, "HSE06": 0.41, "DD-PBE0": 0.0, "HISS": 0.11, "HSE06, relaxed": 0.37}}, "stable_charge_at_the_conduction_edge,_before_any_hop": {"r²SCAN": "+1", "HSE06": "+1", "DD-PBE0": "+1", "HISS": "+1", "HSE06, relaxed": "+1"}, "those_methods_agree_on_it": true, "notes": ["In the second form at −1, a start whose charge was trapped further off, and so doesn't count as this defect's, lay 0.2 eV lower in the search.", "In the second form at −1, the film doesn't go back once the defect is undone, but in r²SCAN stays 1.16 eV over where it began.", "The second search at −1 passed over 1 of its lowest minima, as undoing such a one left the glass itself lower."], "note_on_the_runs": "A run of rough relaxations has up to four, with the time of all and the steps of the longest.", "run_times": ["rough r²SCAN relaxations of a search, in our DFT code, 32 runs (168 to 169 atoms): 49 to 703 s each on 8 vCPUs (AMD EPYC, Intel Xeon).", "relaxations with a learned potential, and not DFT, 2 runs (169 atoms): 8 s each on one shared H100.", "r²SCAN relaxation and single point, in our DFT code, 5 runs (168 to 169 atoms): 204 to 547 s each on 8 vCPUs (AMD EPYC, Intel Xeon).", "single points in HSE06, DD-PBE0, HISS, with the search for lower states, in our DFT code, 3 runs (168 to 169 atoms): 38 to 61 s each on one H200.", "HSE06 relaxation and single point, in our DFT code, 3 runs (168 to 169 atoms): 20 to 41 s each on one H200.", "r²SCAN force constants by finite differences, in our DFT code, 3 runs (169 atoms): 231 to 507 s each on 8 vCPUs (AMD EPYC).", "the molecule H₂ in each method, in our DFT code (2 atoms): 52 s on one H200.", "rough r²SCAN relaxations of a search, in our DFT code, 27 runs (168 to 169 atoms): 182 to 2,733 s each on 4 vCPUs (AMD EPYC, Intel Xeon).", "single points in HSE06, DD-PBE0, HISS, with the search for lower states, in our DFT code (169 atoms): 40 s on one H100.", "HSE06 relaxation and single point, in our DFT code (169 atoms): 41 s on one H100.", "single points in r²SCAN, HSE06, DD-PBE0, HISS, with the search for lower states, in our DFT code (168 atoms): 117 s on one H200.", "single points in HSE06, with the search for lower states, in our DFT code (168 atoms): 37 s on one H200."]}